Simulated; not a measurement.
{"series": "On the (110) face of a rutile dioxide, a metal atom takes 1 dmae", "what_changes": "the compound", "about": "These values are gathered from the members' own records, and the series may have further members that aren't given here. A pair of members is compared in the methods that have both. The methods disagree on it if two put it in opposite orders, each by more than any stated margin, and it's otherwise too close to tell if one is within that margin. Signs are counted likewise. A percentage is null where the mean size is within the margin. Agreement between methods doesn't show that they're right.", "quantities": [{"quantity": "the energy to take up the last ligand from its acid, in eV", "methods_and_checks": ["A model of a step in thermal atomic layer etching. Materials and reagents are varied systematically, so this pair needn't be a known or workable etch. Each value is the energy of its equation's right side less the left, so a large positive one is a very unfavourable step. What isn't in square brackets is a gas. Each gas is the one written molecule, though some would condense or form dimers, as those of Al and Ga do strongly. Plane-wave PAW DFT, with no zero-point terms. Learned potentials proposed the structures, r²SCAN+rVV10 converged them, and any other method is a single point on those. RPBE has no dispersion term, so can put a state that dispersion binds, as it does a large adsorbed molecule, far too high. This sort missed our check against whether acetylacetone etches oxide powders continuously, a little or not at all, which tests only an order. Over 9 cases, the energy of an atom's whole removal from one flat face in r²SCAN+rVV10 put 7 of 20 like pairs (35%) in the measured order, where the mark was 75% and chance gives 50%. So these energies alone don't tell which oxides an acid etches. No other acid was tested. Split afterwards, 4 of 6 pairs of one valence were right, but only 3 of the other 14. The likely reason is that these energies lack the entropy of the gas that is used up, and so favour a metal that takes more ligands. With two or more ligands on the atom, one search alone can miss a far lower form. "], "members": [{"member": "SnO₂", "note": "[surface] + Hdmae → [Sn with 1 dmae, 1 H]. dmae is 2-dimethylaminoethoxide. By a learned potential, the surface with 1 dmae on its Sn atom and 1 H on its O atoms is metastable by about 1.0 eV. Its own record lists a doubt.", "r²SCAN+rVV10": -3.4, "HSE06-D3(BJ)": -3.28, "rev-vdW-DF2": -2.84, "RPBE": -1.05, "ωB97M-V": -3.55}, {"member": "TiO₂", "note": "[surface] + Hdmae → [Ti with 1 dmae, 1 H]. dmae is 2-dimethylaminoethoxide. Its own record lists a doubt.", "r²SCAN+rVV10": -2.29, "HSE06-D3(BJ)": -2.29, "rev-vdW-DF2": -1.93, "RPBE": -0.15, "ωB97M-V": -2.4}], "agreement": {"margin": 0.03, "all methods but RPBE": {"on_each_member's_sign": {"agree": 2, "disagree": 0}, "on_each_pair's_order": {"agree": 1, "disagree": 0}}, "all methods": {"on_each_member's_sign": {"agree": 2, "disagree": 0}, "on_each_pair's_order": {"agree": 1, "disagree": 0}}, "HSE06-D3(BJ) against r²SCAN+rVV10": {"on_each_member's_sign": {"agree": 2, "disagree": 0}, "on_each_pair's_order": {"agree": 1, "disagree": 0}, "mean_difference": 0.06, "mean_absolute_difference_as_percent_of_the_mean_size": 2.1, "mean_absolute_difference_in_changes_between_members_as_percent_of_their_mean_size": 10.8}, "rev-vdW-DF2 against r²SCAN+rVV10": {"on_each_member's_sign": {"agree": 2, "disagree": 0}, "on_each_pair's_order": {"agree": 1, "disagree": 0}, "mean_difference": 0.46, "mean_absolute_difference_as_percent_of_the_mean_size": 16.2, "mean_absolute_difference_in_changes_between_members_as_percent_of_their_mean_size": 18.0}, "ωB97M-V against r²SCAN+rVV10": {"on_each_member's_sign": {"agree": 2, "disagree": 0}, "on_each_pair's_order": {"agree": 1, "disagree": 0}, "mean_difference": -0.13, "mean_absolute_difference_as_percent_of_the_mean_size": 4.6, "mean_absolute_difference_in_changes_between_members_as_percent_of_their_mean_size": 3.6}, "RPBE against r²SCAN+rVV10": {"on_each_member's_sign": {"agree": 2, "disagree": 0}, "on_each_pair's_order": {"agree": 1, "disagree": 0}, "mean_difference": 2.25, "mean_absolute_difference_as_percent_of_the_mean_size": 78.9, "mean_absolute_difference_in_changes_between_members_as_percent_of_their_mean_size": 18.9}}}]}